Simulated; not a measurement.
{"formula": "C12H8O4", "space_group": "P-1", "property": "band gap", "method": {"name": "HSE06, without phonons or spin–orbit coupling, but for the values that name the coupling", "program": "dft", "known_error": ""}, "notes": ["Coordinates of k are in the reciprocal axes of the conventional cell."], "caution": "The crystal's structure or ground state is in some doubt; see the notes after the results.", "values": {"band_gap_eV": 2.9, "gap_type": "indirect", "valence_top_at": "zone-boundary point k = (0, 0, 0.5)", "conduction_bottom_at": "zone-boundary point k = (−0.5, 0.5, 0.5)", "least_direct_gap_eV": 3.23, "least_direct_gap_at": "zone-boundary point k = (0, 0.5, 0)", "band_gap_with_spin_orbit_eV": 2.9}, "structure": {"cell": {"a": 3.636, "b": 6.235, "c": 9.678, "alpha": 87.64, "beta": 96.12, "gamma": 93.79}, "sites": [["C", "2i", -0.0643, 0.1024, 0.0137], ["C", "2i", -0.0654, 0.1624, 0.1531], ["C", "2i", 0.189, 0.7625, 0.0993], ["C", "2i", 0.0549, 1.0271, 0.261], ["C", "2i", 0.1845, 0.8256, 0.2339], ["C", "2i", 0.3216, 0.6806, 0.3496], ["H", "2i", -0.1671, 0.3164, 0.1737], ["H", "2i", 0.0537, 1.0729, 0.3675], ["H", "2i", 0.2915, 0.6079, 0.0806], ["H", "2i", 0.3752, 0.6366, 0.5481], ["O", "2i", 0.2672, 0.7414, 0.4737], ["O", "2i", 0.4767, 0.5156, 0.33]], "relaxed_in": "r²SCAN+rVV10", "starting_structure": "a measured one from the Crystallography Open Database"}, "ground_state": {"method": "r²SCAN+rVV10", "program": "dft", "energy_above_hull_meV_per_atom": 167, "band_gap_eV": 2.27, "magnetic_order": "none"}, "notes_on_the_results": {"notes": ["Spin–orbit coupling doesn't change the gap in r²SCAN on this structure, and so is taken not to change HSE06's.", "The remaining notes are on the crystal's structure and ground state.", "The crystal's relaxation moved far from the starting structure.", "Its volume ends 7% smaller and its cell's b ends 17% shorter than in the measured structure from which it began. The calculation leaves out thermal and zero-point expansion."]}, "run_times": {"this_property": ["HSE06 single point with band energies (24 atoms, 48 k-points, bands at 6 k-points): 16 s on 16 vCPUs (AMD EPYC).", "r²SCAN single point (24 atoms, 48 k-points): 9 s on 4 vCPUs (AMD EPYC).", "r²SCAN single point (24 atoms, 180 k-points): 10 s on 16 vCPUs (AMD EPYC).", "r²SCAN single point with band energies, 2 runs (24 atoms, 48 k-points): 7 s (bands at 66 k-points) and 8 s (bands at 185 k-points) on 16 vCPUs (AMD EPYC).", "r²SCAN+SOC single point with band energies (24 atoms, 48 k-points, with a search for the band edges over many further k-points): 11 s on 16 vCPUs (AMD EPYC).", "Together these used 14 vCPU-minutes.", "Of these, the runs added for a study of the band edges with spin–orbit coupling (methods run: r²SCAN, r²SCAN+SOC) used 10 vCPU-minutes.", "A calculation may also rest on runs that weren't added for it."]}}